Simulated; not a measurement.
{"formula": "Sr2GeO4", "space_group": "P2_1/c", "property": "point defect", "of": {"defect": "Al on Ge's site"}, "method": {"name": "r²SCAN supercell at one k-point, searched from several starting structures in PBEsol, corrected for its size, and set against HSE06's band edges", "program": "VASP 6.6.1, with our DFT code for the band edges and the permittivity, and pydefect 0.10.1 for the correction", "known_error": "Twenty-four acceptors' levels were 0.26 eV from measured ones on average, and mostly too deep; formation energies were 0.5 eV off for Schottky and Frenkel pairs, nearly all in halides, and a like calculation of neutral oxygen vacancies was 0.8 eV off."}, "notes": ["Charges from +3 to −1 were calculated, in a supercell of 112 atoms whose images lie 12.3 Å apart. There, at one mean-value k-point, away from Γ, VASP relaxed 37 defect structures with PBEsol, and then, with r²SCAN, the best at each charge that the defect held. A relaxation stops, often at its first step in the second functional, once it is predicted to gain under 4 meV more in the first or 8 meV in the second, and that gain is counted. One that runs out of steps may have up to 50 meV left. The size correction (after Kumagai and Oba) uses a static permittivity of 11.3 to 13.6 by axis.", "Only the nearest neighbours are listed, so longer bonds may be left out.", "The remaining notes are on the crystal's structure and ground state.", "The gap in r²SCAN is typically 20 to 30% too narrow, by our tests."], "caution": "Some of these results are doubtful; see the notes after them.", "structure": {"cell": {"a": 5.843, "b": 7.218, "c": 11.095, "beta": 116.92}, "sites": [["Sr", "4e", 0.0193, 0.0028, 0.3002], ["Sr", "4e", 0.2994, 0.6535, 0.571], ["Ge", "4e", 0.347, 0.217, 0.5821], ["O", "4e", 0.1437, 0.1693, 0.1379], ["O", "4e", 0.2653, 0.1709, 0.9253], ["O", "4e", 0.2754, 0.5176, 0.061], ["O", "4e", 0.3268, 0.7472, 0.3081]], "relaxed_in": "r²SCAN", "starting_structure": "a calculated one from the Materials Project"}, "values": {"stable_charges": null, "transition_levels": null}, "ground_state": {"method": "r²SCAN", "program": "our DFT code", "energy_above_hull_meV_per_atom": 0, "magnetic_order": "none"}, "notes_on_the_results": {"notes": ["The band edges are HSE06's, by our DFT code, 5.5 eV apart. Aligned by the mean electrostatic potential, HSE06's valence-band top lies 0.80 eV below r²SCAN's, and its conduction-band bottom 0.21 eV above r²SCAN's, whose gap is 4.51 eV with the supercell's settings. Unless it is said below, a deep level stays put while those edges move, so its depth changes by that edge's shift.", "The defect's levels aren't settled, since at a charge of +1 a run didn't finish or didn't settle.", "The study goes on without counting those runs of the defect, so none of the numbers below is settled. As the Fermi level rises through the gap, the defect's charge goes from +2 to 0, then −1. (+2/0) lies 0.74 eV above the valence-band top and 4.77 eV below the conduction-band bottom. It takes more than one electron at once, but there the charge +1 lies 0.01 eV higher, so near that a negative U isn't shown. (0/−1) lies 1.51 eV above the valence-band top and 4.01 eV below the conduction-band bottom. A missing state could only deepen the acceptor level.", "At a charge of −1, it has 4 O at 1.74 to 1.78 Å, where Ge had 4 O at 1.73 to 1.78 Å. At a charge of 0, with one unpaired electron and 84% of the atoms' spin on two O, it has 4 O at 1.74 to 1.79 Å, where Ge had 4 O at 1.73 to 1.78 Å. At a charge of +2, with one unpaired electron and 86% of the atoms' spin on two O, it has 5 O at 1.71 to 1.95 Å, where Ge had 4 O at 1.73 to 1.78 Å, and lies 0.7 Å off the site, and 2 O atoms have moved 1.0 Å off their sites, and two O have formed a bond of 1.55 Å.", "Formation energy, not settled: −0.38 eV with the Fermi level in mid-gap (−0.61 eV at the valence-band top and −3.14 eV at the conduction-band bottom), under the conditions of growth that favour the defect most, with chemical potentials, counted from the elements at 0 K, of −7.09 eV for Al and −5.12 eV for Ge, in equilibrium with O₂ gas at 1000 K and 1 bar, solid SrO from the Materials Project and solid Sr₁₀Al₆O₁₉ from the Materials Project. Where the energy is below zero, the defect would form until it had moved the Fermi level.", "At a charge of 0 the defect can capture an electron from the conduction-band bottom, which frees 4.01 eV. Its luminescence isn't settled, since its levels aren't, so these numbers are only for information. The atoms then move, by 3.6 amu^½ Å in mass-weighted distance, and give 1.40 eV to phonons, so the emission peaks at 2.61 eV. Of that relaxation, 0.37 eV is the correction for the cell's size, mostly for the ions' polarisation beyond it. The motion and its forces are only those within the cell. By the forces that set off that motion, the phonons' mean energy is 53 meV, and so the Huang–Rhys factor is 26. That makes the band 0.64 eV wide at half its height in the cold, and 0.73 eV at 300 K. The two states' parabolas cross 1.2 eV up, which is the classical barrier to capture without light. Any error in HSE06's gap passes into these energies.", "At a charge of +1 at least one starting structure didn't settle, or rearranged the whole cell, and is left out.", "Another form of this crystal is 1 meV per atom lower, so this one may be unstable to a distortion that this supercell can't hold."]}, "run_times": {"this_property": ["Our DFT code, r²SCAN single point (28 atoms, 24 k-points): 16 s on 4 vCPUs (AMD EPYC).", "Our DFT code, HSE06 single point with band energies (28 atoms, 18 k-points, bands at 7 k-points): 3.9 min on 16 vCPUs (AMD EPYC).", "Our DFT code, r²SCAN single point with band energies (28 atoms, 48 k-points, bands at 4 k-points): 10 s on 16 vCPUs (AMD EPYC).", "Our DFT code, r²SCAN DFPT Γ-point phonons, permittivity and Born charges with their ground state (28 atoms, 24 k-points, further k-points of its own for the field's response): 3.1 min on 4 vCPUs (Intel Xeon 6975P-C).", "pydefect, finite-size charge corrections, 38 runs: 2 to 3 s each on 4 vCPUs, summing to 88 s.", "Its runs, timed or not, include those on the perfect crystal, and any on an element, but not those behind its hull of competing phases."]}}